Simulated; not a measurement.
{"formula": "Ti4RuAg", "space_group": "P4/mmm", "property": "optical response and colour of a metal", "method": {"name": "r²SCAN", "program": "dft", "known_error": "In our tests on 21 metals, its reflectance near 633 nm missed the measured one by 4 percentage points in the median, but by 19 to 28 in copper, TiN and AuAl₂, and in an earlier test by 38 in VN."}, "notes": ["The spectrum is that of independent particles, without local fields or spin–orbit coupling. The free electrons' damping isn't calculated, but taken as 0.1 eV. The transitions between bands are smeared by 0.1 eV, and their lifetimes, which would smooth peaks and dips, are left out.", "A reflectance is a flat surface's at normal incidence, and the colour is that of its mirror reflection in daylight. They and ε are means over polarisations. The film is free-standing and has that mean ε, and the sunlight is AM1.5G. The sphere is far smaller than the wavelength, and a value for a range is a mean over photon energy.", "The lowest plasmon is taken as the first energy at which ε₁ rises through zero with an ε₂ under 2, or under 5 if that zero is sharp. The strongest peak of energy loss can lie far higher. Over 8 eV ε₁ often grazes zero, so the plasmon can be many eV wide, and another zero could have counted. Its energy hasn't been tested against measurement."], "structure": {"cell": {"a": 3.026, "c": 10.619}, "sites": [["Ti", "2g", 0, 0, 0.316], ["Ti", "2h", 0.5, 0.5, 0.1449], ["Ru", "1a", 0, 0, 0], ["Ag", "1d", 0.5, 0.5, 0.5]], "relaxed_in": "r²SCAN", "starting_structure": "a calculated one, made by putting other elements into a structure from the Materials Project or the Crystallography Open Database and relaxing it with the learned potential PET-OMat"}, "values": {"unscreened_plasma_energy_of_free_electrons_eV": 3.49, "least_unscreened_plasma_energy_over_polarisations_eV": 2.42, "polarisation_of_plasmon_and_onset": "across c", "lowest_plasmon_eV": 10.82, "interband_onset_eV": null, "reflectance_percent": {"450 nm": 56, "550 nm": 59, "633 nm": 59, "650 nm": 58}, "permittivity_at_633_nm": {"ε1": 4.0, "ε2": 33}, "interband_ε2": {"0.5 eV": 61, "0.75 eV": 43, "1 eV": 25, "1.25 eV": 33, "1.5 eV": 36, "2 eV": 32, "3 eV": 18, "5 eV": 8.4}, "colour_CIELAB": {"L*": 81, "a*": -1, "b*": 3, "C*": 3}, "sunlight_absorbed_by_an_opaque_piece_percent": 41, "daylight_through_a_10_nm_film_percent": 15, "width_of_hyperbolic_range_eV": 0.0, "absorption_of_a_small_sphere_in_water_um2_per_um3": {"400 to 700 nm": 11, "700 to 1350 nm": 3.7}, "mean_interband_ε2_from_800_to_2500_nm": 38}, "ground_state": {"method": "r²SCAN", "program": "dft", "energy_above_hull_meV_per_atom": 15, "magnetic_order": "none"}, "notes_on_the_results": {"notes": ["The free electrons' plasma energy is 3.49 eV (3.9 across c and 2.4 along c). The plasmon is given for light polarised across c, where the crystal conducts best. That polarisation's ε₁ first rises through zero at 0.91 eV, but with an ε₂ of 26 that is too damped to count as a plasmon. The lowest zero that is sharp, or has little loss, is the plasmon at 10.82 eV.", "Up to 8 eV, the mean ε₂ of the transitions between bands has a local peak of 39 at 1.4 eV. For light polarised across c, the ε₂ of the transitions between bands is already over 1 at 0.3 eV, the lowest energy that is looked at, so no onset is given. A clear window, in which it stays under 1 just above the plasmon, is looked for only where the plasmon lies under 5 eV.", "At 633 nm, depending on the polarisation, it reflects 62% across c and 52% along c, a contrast of 10 points.", "The absorption of a small sphere of it in water has no strong, clear peak between 0.5 and 5 eV, but rises to 62 μm² per μm³ by 5 eV. The sphere's plasmon needs ε₁ near −3.5 and a small ε₂.", "From 2.06 eV to 3.02 eV, ε₁ is negative for one polarisation and positive for another, and that is the widest of several such stretches. But to count as hyperbolic it has to be larger in size than ε₂ in both, and no such range is 0.05 eV wide. Within that stretch it comes nearest at 2.66 eV, where ε is −5.9 + 20i across c and 5.3 + 18i along c."]}, "run_times": {"this_property": ["r²SCAN single point with independent-particle optics (6 atoms, 588 k-points, 147-point k-mesh for the optics, 98 bands, k·p interpolation between the k-points): 39 s on 4 vCPUs (AMD EPYC)."]}}